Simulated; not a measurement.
{"formula": "MgAg4Ga3", "space_group": "C2/m", "property": "plasma frequency and Fermi velocity", "method": {"name": "r²SCAN", "program": "The DFT code and BoltzTraP2 26.3.1", "known_error": "In our tests on 28 metals, its plasma frequencies missed the measured ones by 13% in the median and were mostly too high, most of all in the magnets Fe and FeSn, at 1.7 and 2.6 times the measured."}, "notes": ["BoltzTraP2 interpolated the bands from 9114 irreducible k-points. The sums over the Fermi surface are at 300 K, without spin–orbit coupling. The plasma frequency is Drude's, unscreened. All electrons are taken to have one mean free path λ, which isn't calculated. Correlations that make electrons heavier are left out."], "structure": {"cell": {"a": 18.782, "b": 3.042, "c": 5.018, "beta": 105.35}, "sites": [["Mg", "2a", 0, 0, 0], ["Ag", "4i", 0.1269, 0, 0.4536], ["Ag", "4i", 0.374, 0, 0.0495], ["Ga", "2d", 0, 0.5, 0.5], ["Ga", "4i", 0.2488, 0, 0.2476]], "relaxed_in": "r²SCAN", "starting_structure": "a calculated one from the Alexandria database"}, "values": {"plasma_frequency_eV": 7.03, "rms_fermi_velocity_1e5_m_per_s": 10.5, "resistivity_times_mean_free_path_1e-16_ohm_m2": 11.0, "lowest_plasma_frequency_eV": 6.39, "highest_plasma_frequency_eV": 7.5, "resistivity_times_mean_free_path_along_best_axis_1e-16_ohm_m2": 9.44, "resistivity_times_mean_free_path_along_worst_axis_1e-16_ohm_m2": 14.0}, "ground_state": {"method": "r²SCAN", "program": "dft", "energy_above_hull_meV_per_atom": 58, "magnetic_order": "none"}, "notes_on_the_results": {"notes": ["The plasma frequency is 7.50 eV along b, 7.16 along c and 6.39 normal to the bc plane, with a root mean square of 7.03. On their own k-mesh, these sums have 0.30 states per eV and atom at the Fermi level.", "The resistivity times λ is 9.44 × 10⁻¹⁶ Ω m² along b, 10.4 along c and 14.0 normal to the bc plane, with a harmonic mean of 11.0."]}, "run_times": {"this_property": ["r²SCAN single point with band energies, 17 runs (8 atoms, 405 k-points): from 8 s (bands at 153 k-points) to 23 s (bands at 1,302 k-points) on 16 vCPUs (AMD EPYC), summing to 4.9 min.", "BoltzTraP2, band interpolation and Boltzmann transport, 4 runs (8 atoms, 5 bands): from 11 s (414 irreducible k-points) to 65 s (3,162 irreducible k-points) on 4 vCPUs (AMD EPYC), summing to 1.7 min.", "BoltzTraP2, band interpolation and Boltzmann transport (8 atoms, 5 bands, 9,114 irreducible k-points): 4.3 min on 32 vCPUs (AMD EPYC).", "Together these used 3.7 vCPU-hours."]}}